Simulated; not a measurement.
{"formula": "Rb2Ag2PaSe4", "space_group": "C2/m", "property": "effective masses", "method": {"name": "r²SCAN+rVV10 without spin–orbit coupling or phonons, as the bare bands' conductivity masses, averaged over each edge's carriers at 300 K", "program": "The DFT code and BoltzTraP2 26.3.1"}, "notes": ["A carrier's mass is the harmonic mean over directions.", "The distance to the next band is the least at one k-point, among the states within 0.1 eV of the edge.", "The masses are averaged over magnetic domains.", "The moments are held in their order, which a real crystal may have lost at 300 K. Another order, even of nearly the same energy, can halve or double a heavy mass.", "Values are capped at 50 mₑ. A heavier mass is only rough, and the interpolation's noise can make it far too light.", "In reality an actinide's 5f bands are much changed by spin–orbit coupling and by correlation, which are left out, so the figures for any edge that is made of them are only a rough guide.", "The remaining notes are on the crystal's structure and ground state.", "Few compounds of Pa have been made, so a missing competing phase is likelier than usual.", "A partly filled 5f shell has several states in r²SCAN, and a calculation can end in one that is up to 0.1 eV per atom above the lowest, with another gap and another ranking of the magnetic orders.", "r²SCAN puts the filled 5f levels of protactinium too high and the empty ones too low, so the real gap may be much wider than r²SCAN's.", "With spin–orbit coupling a gap in r²SCAN+rVV10 is usually too narrow, so it needn't be nearer the real one than the gap without.", "r²SCAN+rVV10 can choose the wrong magnetic order, or give one to a crystal that really has none."], "caution": "Some of these results are doubtful; see the notes after them.", "values": {"electron_mass_mₑ": 4.6, "electron_masses_by_direction_mₑ": {"at 6° from c": 3.1, "along b": 3.6, "at 6° from the normal to the bc plane": 21}, "electron_density_of_states_mass_mₑ": 5.3, "effective_density_of_conduction_states_at_300_K_per_cm3": 3.1e+20, "distance_to_the_next_conduction_band_of_its_spin_eV": 0.11, "hole_mass_mₑ": "over 50", "hole_masses_by_direction_mₑ": {"at 5° from a": "over 50", "along b": "over 50", "at 5° from the normal to the ab plane": "over 50"}, "hole_density_of_states_mass_mₑ": 21, "effective_density_of_valence_states_at_300_K_per_cm3": 2.4e+21, "distance_to_the_next_valence_band_of_its_spin_eV": 0.8}, "structure": {"cell": {"a": 15.514, "b": 4.277, "c": 8.108, "beta": 109.8}, "sites": [["Rb", "4i", 0.1353, 0, 0.5709], ["Ag", "4i", 0.3167, 0, 0.0145], ["Pa", "2a", 0, 0, 0], ["Se", "4i", 0.1934, 0, 0.1942], ["Se", "4i", 0.488, 0, 0.2355]], "relaxed_in": "r²SCAN+rVV10", "starting_structure": "a calculated one from the Alexandria database"}, "ground_state": {"method": "r²SCAN+rVV10", "program": "dft", "energy_above_hull_meV_per_atom": 0, "magnetic_order": "antiferromagnetic"}, "notes_on_the_results": {"notes": ["Holes: 100 mₑ at 5° from a, 110 along b and 620 at 5° from the normal to the ab plane, with a harmonic mean of 140. Their density-of-states mass, with all bands and valleys, is 21.0 mₑ. At the edge's own wavevector, the next band of its spin lies 1.42 eV lower. Among the states within 0.1 eV of the edge, that vertical distance falls to about 0.80 eV.", "The gap of these bands, 0.79 eV, is well under HSE06's, 2.00, so their edges may be other states than the real ones, or have other shapes.", "The magnetic cell is twice as large as the crystal's primitive cell. That folds the bands, so the next band can be the same one, brought from another wavevector.", "The remaining notes are on the crystal's structure and ground state.", "The ground state's moments on protactinium are the spins alone, without the orbital moments that spin–orbit coupling brings. The real moments on protactinium, and their order, may be quite different, or they may vanish.", "The ground state's band edges weren't searched for again with spin–orbit coupling, so its gap with that may be too wide."], "on_the_method": {"known_error": "We have no test on magnets or on bands as narrow as its electrons' and holes', whose masses depend strongly on the functional, and whose real carriers often hop as small polarons."}}, "run_times": {"this_property": ["r²SCAN+rVV10 single point with band energies, 5 runs (18 atoms, 96 k-points, spin-polarised): from 38 s (bands at 61 k-points) to 4.0 min (bands at 320 k-points) on 16 vCPUs, summing to 10 min.", "BoltzTraP2, band interpolation and Boltzmann transport (18 atoms, 12 bands, 392 irreducible k-points): 9 s on 4 vCPUs (AMD EPYC).", "Together these used 2.8 vCPU-hours."]}}